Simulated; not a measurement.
{"formula": "Ca2Ti3O8", "space_group": "C2/m", "property": "point defect", "of": {"defect": "Ca vacancy"}, "method": {"name": "HSE06 supercell at one k-point, with the atoms held where r²SCAN left them after a search in PBEsol, and corrected for its size", "program": "VASP 6.6.1, with our DFT code for the band gap and the permittivities, and pydefect 0.10.1 for the correction", "known_error": "This sort of defect wasn't checked systematically, but donors' levels deeper than 0.1 eV were 0.3 eV from measured ones on average, and anion vacancies' 0.5 eV."}, "notes": ["Charges from +4 to −2 were calculated, in a supercell of 78 atoms whose images lie 10.1 Å apart. There, at one mean-value k-point, away from Γ, VASP relaxed 48 defect structures with PBEsol, and then, with r²SCAN, the best at each charge that the defect held. A relaxation stops, often at its first step in the second functional, once it is predicted to gain under 4 meV more in the first or 8 meV in the second, and that gain is counted. One that runs out of steps may have up to 50 meV left. The size correction (after Kumagai and Oba) uses a static permittivity of 11 to 65 by axis.", "At a charge of 0 or above, the vacancy's holes can bond the anions around it in many ways. So further starting structures brought those anions together, or moved one towards the empty site. The most promising new structures, if any, were also relaxed in r²SCAN, and count where it finds them clearly lower. A still lower one isn't ruled out.", "Each charge's spin was chosen at a k-point that splits degenerate levels, and in PBEsol unless another came close there, so a higher one may be the true one. Only the nearest neighbours are listed, so longer bonds may be left out.", "The remaining notes are on the crystal's structure and ground state.", "In a wide-gap oxide of Ti, V, Nb, Ta, Mo or W, the gap in r²SCAN is typically 0 to 15% below the measured edge of absorption, by our tests."], "caution": "Some of these results are doubtful; see the notes after them.", "structure": {"cell": {"a": 11.134, "b": 6.07, "c": 5.05, "beta": 110.51}, "sites": [["Ca", "4i", 0.2747, 0, 0.8382], ["Ti", "2a", 0, 0, 0], ["Ti", "4h", 0, 0.2662, 0.5], ["O", "4i", 0.0994, 0, 0.4054], ["O", "4i", 0.3965, 0, 0.548], ["O", "8j", 0.1037, 0.2201, 0.8933]], "relaxed_in": "r²SCAN", "starting_structure": "a calculated one from the Materials Project"}, "values": {"host_band_gap_eV": 4.42, "stable_charges": [4, 3, 2, -2], "further_charges_may_be_stable": true, "transition_levels": [{"charges": "+4/+3", "above_valence_band_eV": null, "below_conduction_band_eV": null}, {"charges": "+3/+2", "above_valence_band_eV": null, "below_conduction_band_eV": null}, {"charges": "+2/-2", "above_valence_band_eV": 1.54, "below_conduction_band_eV": 2.88}]}, "ground_state": {"method": "r²SCAN", "program": "our DFT code", "energy_above_hull_meV_per_atom": 9, "magnetic_order": "none"}, "notes_on_the_results": {"notes": ["VASP then ran HSE06 on seven of the defect's structures and on the perfect cell, with the atoms held. Those are the states that were stable in r²SCAN or might become so, and the hybrid hasn't tested any other charge. The valence-band top is the perfect cell's highest level, moved by r²SCAN's step from its k-point to the true top, and the gap of 4.4 eV is HSE06's by our DFT code.", "A hybrid can put a charge's structures and spins in another order than r²SCAN does, and tends to favour bonds between anions. So any other one that r²SCAN had relaxed was to be repeated too, if by r²SCAN's differences of energy it would come within 0.2 eV of being stable in HSE06, or within 0.8 eV where it has more such bonds than r²SCAN's choice. That added one run, at a charge of +2, but that changes none of the stable states.", "As the Fermi level rises through the gap, the defect's charge goes from +4 to +3, then +2, then −2. (+2/−2) lies 1.54 eV above the valence-band top and 2.88 eV below the conduction-band bottom. It takes more than one electron at once (negative U), and there the charge +1 lies 0.23 eV higher, 0 lies 0.59 eV higher and −1 lies 0.51 eV higher.", "At a charge of −2, its 6 nearest O (at first 2.30 to 2.42 Å away) move about 0.1 Å outwards. At a charge of +2, with two unpaired electrons and 97% of the atoms' spin on two O, one O atom nearby moves 1.4 Å towards the site, and then has 1 O at 1.21 Å, while one other O atom moves 1.0 Å towards the site. At a charge of +3, with one unpaired electron and 92% of the atoms' spin on three O, one O atom nearby moves 2.2 Å, into the empty site, and then has 2 O at 1.36 Å. At a charge of +4, one O atom nearby moves 2.1 Å, into the empty site, and then has 2 O at 1.48 Å, and 5 atoms have between them formed 3 O–O bonds of 1.48 Å.", "At a charge of +3, HSE06 leaves a force of 1.2 eV/Å, net of any in the perfect cell, on an atom, so that state might gain up to some tenths of an eV by relaxing.", "The study in r²SCAN has these doubts, which the hybrid hasn't tested. With the Fermi level at the valence-band top, Ti on Ca's site and a distant vacancy of Ti together cost 2.4 eV less, so there this vacancy may turn into such a pair.", "In the study in r²SCAN, the last hole at a charge of +4 is bound hardly more deeply, if at all, than one that traps itself in the perfect crystal, which gains 0.71 eV with its self-interaction avoided. So it may belong or pass to the host, and that charge may not be stable. In such a compound of Ti, HSE06's gap may be too wide as well as too narrow, and the levels' depths err with it.", "At one or more charges, the potentials at the distant atoms, on which the correction for the supercell's size is aligned, disagree among themselves. So that correction is unusually uncertain there, and the values that it's likeliest to spoil aren't given."]}, "run_times": {"this_property": ["Our DFT code, r²SCAN single point (13 atoms, 60 k-points): 7 s on 4 vCPUs (Intel Xeon 6975P-C).", "Our DFT code, HSE06 single point with band energies (13 atoms, 32 k-points, bands at 7 k-points): 51 s on 16 vCPUs (AMD EPYC).", "Our DFT code, r²SCAN single point with band energies (13 atoms, 135 k-points, bands at 4 k-points): 11 s on 4 vCPUs (AMD EPYC).", "Our DFT code, r²SCAN DFPT Γ-point phonons, permittivity and Born charges with their ground state (13 atoms, 60 k-points, further k-points of its own for the field's response): 38 s on 4 vCPUs (AMD EPYC 9R45).", "pydefect, finite-size charge corrections, 59 runs: 2 to 6 s each on 4 vCPUs (AMD EPYC), summing to 2.6 min.", "Its runs, timed or not, include those on the perfect crystal, and the semilocal search for the defect's structures."]}}